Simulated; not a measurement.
{"formula": "SrCa2YbSb2O", "space_group": "I4mm", "property": "band gap", "method": {"name": "HSE06, without phonons or spin–orbit coupling, but for the values that name the coupling", "program": "dft", "known_error": "In our tests on two compounds of divalent ytterbium, HSE06's gap without spin–orbit coupling was 0.3 and 0.85 eV narrower than the measured one."}, "notes": ["The change that spin–orbit coupling makes to the gap is from HSE06 made self-consistent with it.", "HSE06 puts ytterbium's filled 4f levels too high, so a gap that starts from them is too narrow, and far too narrow with the coupling.", "Coordinates of k are in the reciprocal axes of the conventional cell.", "The remaining notes are on the crystal's structure and ground state.", "r²SCAN binds trivalent Yb too weakly, by about 0.6 eV for each Yb atom beyond its usual error, and divalent YbCl₂ by 0.4, in our tests against measurement."], "caution": "The crystal's structure or ground state is in some doubt; see the notes after the results.", "structure": {"cell": {"a": 4.696, "c": 16.609}, "sites": [["Sr", "2a", 0, 0, 0], ["Ca", "4b", 0, 0.5, 0.1738], ["Yb", "2a", 0, 0, 0.3309], ["Sb", "2a", 0, 0, 0.5351], ["Sb", "2a", 0, 0, 0.8074], ["O", "2a", 0, 0, 0.1863]], "relaxed_in": "r²SCAN+rVV10", "starting_structure": "a calculated one from the Open Quantum Materials Database"}, "values": {"band_gap_eV": 1.15, "gap_type": "indirect", "valence_top_at": "Γ", "conduction_bottom_at": "zone-boundary point k = (0, 0, 1)", "least_direct_gap_eV": 1.26, "least_direct_gap_at": "zone-boundary point k = (0, 0, 1)", "band_gap_with_spin_orbit_eV": 0.84, "least_direct_gap_with_spin_orbit_eV": 0.88}, "ground_state": {"method": "r²SCAN+rVV10", "program": "dft", "energy_above_hull_meV_per_atom": 26, "band_gap_eV": 0.0, "band_gap_with_spin_orbit_eV": 0.0, "magnetic_order": "none"}, "notes_on_the_results": {"notes": ["The structure was relaxed as a metal's, since r²SCAN+rVV10 leaves it no gap.", "The remaining notes are on the crystal's structure and ground state.", "r²SCAN puts ytterbium's filled 4f states too high, which often closes a gap. In that functional the crystal's electrons nearly fill whole bands, so the real one may well be a semiconductor.", "Spin–orbit coupling takes the ground state's density of states at the Fermi level from 0.10 to 0.30 per eV per atom."]}, "run_times": {"this_property": ["HSE06 single point with band energies (7 atoms, 147 k-points, bands at 5 k-points): 2.9 min on 16 vCPUs (Intel Xeon).", "HSE06+SOC single point with band energies, 2 runs (7 atoms, 147 k-points): 3.3 min (bands at 3 k-points) and 7.5 min (bands at 1 k-point) on 32 vCPUs.", "Together these used 6.6 vCPU-hours."]}}